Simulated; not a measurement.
{"formula": "Mg2Ni2Ga", "space_group": "C2/c", "property": "electric field gradients and quadrupole couplings", "method": {"name": "r²SCAN", "program": "our DFT code", "known_error": "In our tests on 74 crystals, 83 quadrupole couplings of various elements lay typically 10% from the measured ones, and within 25% four times in five, though small ones can be far off."}, "notes": ["The gradients are for atoms at rest. Vzz is the tensor's principal value of largest size. A coupling is the size of eQVzz/h, for the isotope's tabulated quadrupole moment Q (Stone, IAEA, INDC(NDS)-0833, 2021).", "The gradient at Ni is less sure than the known error says. In our repeats of gradients over 0.3 × 10²¹ V/m² that passed our other checks, our DFT code's and VASP's sizes differed by over a quarter at 17 of 48 sites of Ni and 12 of 44 of Ir, against 4% of all others."], "caution": "Some of these results are doubtful; see the notes after them.", "values": {"sites": {"Mg": {"Vzz_1e21_V_per_m2": 1.33, "asymmetry": 0.77, "isotope": "25Mg", "quadrupole_coupling_size_MHz": 6.4, "highest_NQR_line_MHz": 1.76}, "Ni": {"Vzz_1e21_V_per_m2": -3.5, "asymmetry": 0.21, "isotope": "61Ni", "quadrupole_coupling_size_MHz": 13.7, "highest_NQR_line_MHz": 6.91}, "Ga": {"Vzz_1e21_V_per_m2": -9.51, "asymmetry": 0.4, "Vzz_axis": "at 17° to its shortest bond (to Ni)", "isotope": "69Ga", "quadrupole_coupling_size_MHz": 39.3, "highest_NQR_line_MHz": 20.2}}}, "structure": {"cell": {"a": 8.821, "b": 5.04, "c": 6.996, "beta": 104.02}, "sites": [["Mg", "8f", 0.1518, 0.1366, 0.1503], ["Ni", "8f", 0.1327, 0.3602, 0.501], ["Ga", "4e", 0, 0.6479, 0.25]], "relaxed_in": "r²SCAN", "starting_structure": "a calculated one from the Alexandria database"}, "ground_state": {"method": "r²SCAN", "program": "our DFT code", "energy_above_hull_meV_per_atom": 52, "magnetic_order": "none"}, "notes_on_the_results": {"notes": ["By Löwdin's projections, Ga's p orbital along the axis of Vzz holds 1.07 electrons, and the two across it 1.04 each on average. These counts move charge from anions to cations, so they compare only between sites with like neighbours, and to about 0.03 electron. In our tests an imbalance of under 0.2 electron followed the gradient poorly.", "At Mg and Ni, a coarser mesh of k-points may change the gradient by up to a quarter, or by 0.04 × 10²¹ V/m² where it is small."]}, "run_times": {"this_property": ["Our DFT code, r²SCAN single point with electric field gradients, 2 runs (10 atoms): 21 s (1,280 k-points) and 39 s (2,560 k-points) on 16 vCPUs (AMD EPYC).", "Our DFT code, r²SCAN single point (10 atoms, 600 k-points): 18 s on 16 vCPUs (AMD EPYC).", "Together these used 21 vCPU-minutes."]}}